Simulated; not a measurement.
{"formula": "ScCu8Zn4", "space_group": "I4/mmm", "property": "Bader charges", "method": {"name": "r²SCAN, with Bader's analysis of the density", "program": "our DFT code", "known_error": "In our tests on over 100 crystals, our DFT code's and VASP's mean charges of an element differed by 0.01 e in the median, and by about 0.3 e at most, in perchlorates, where our DFT code's match a calculation with all the electrons."}, "notes": ["Sites are numbered by element in the order of the structure's list, and are given only where an element's atoms differ by 0.05 e or more.", "A Bader charge is not an oxidation state: in a salt it's usually smaller, and in an alloy it also counts how the atoms share the space.", "Our own script averages the atoms' charges, and gives any maximum of the density on a bond between two like atoms of a non-metal or metalloid to those atoms.", "Electrons between the atoms, as in an electride, count as an atom's unless the density has a maximum there."], "structure": {"cell": {"a": 8.429, "c": 4.802}, "sites": [["Sc", "2a", 0, 0, 0], ["Cu", "8i", 0.3551, 0, 0], ["Cu", "8j", 0.2849, 0.5, 0], ["Zn", "8f", 0.25, 0.25, 0.25]], "relaxed_in": "r²SCAN", "starting_structure": "a calculated one from the Alexandria database"}, "values": {"mean_charges_e": {"Sc": 1.66, "Cu": -0.21, "Zn": 0.0}, "charges_of_unlike_sites_e": {"Cu1": -0.14, "Cu2": -0.28}, "mean_basin_volumes_Å3": {"Sc": 11.7, "Cu": 13.6, "Zn": 12.5}}, "ground_state": {"method": "r²SCAN", "program": "our DFT code", "energy_above_hull_meV_per_atom": 55, "magnetic_order": "none"}, "run_times": {"this_property": ["Our DFT code, r²SCAN single point with Bader charges (13 atoms, 500 k-points): 69 s on 4 vCPUs (Intel Xeon)."]}}